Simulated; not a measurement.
{"formula": "Tl2HgNpBr8", "space_group": "P2/m", "property": "band gap", "method": {"name": "HSE06, without phonons or spin–orbit coupling", "program": "dft", "known_error": "We have no test on such magnets, and in our tests on four magnetic dioxides of actinides HSE06 missed the measured gap by 0.3 eV on average."}, "notes": ["The least direct gap is taken within one spin.", "Spin–orbit coupling, which is left out, splits a partly filled f shell, and may change this gap markedly.", "Coordinates of k are in the reciprocal axes of the conventional cell.", "The remaining notes are on the crystal's structure and ground state.", "A partly filled 5f shell has several states in r²SCAN, and a calculation can end in one that is up to 0.1 eV per atom above the lowest, with another gap and another ranking of the magnetic orders.", "The ground state's moments on neptunium are the spins alone, without the orbital moments that spin–orbit coupling brings. The real moments on neptunium, and their order, may be quite different, or they may vanish.", "r²SCAN puts the filled 5f levels of neptunium too high and the empty ones too low, so the real gap may be much wider than r²SCAN's, as it was by 1.5 to 2 eV in our tests of three dioxides.", "r²SCAN+rVV10 can choose the wrong magnetic order, or give one to a crystal that really has none."], "caution": "Some of these results are doubtful; see the notes after them.", "values": {"band_gap_eV": 2.32, "gap_type": "indirect", "valence_top_at": "zone-boundary point k = (0.5, 0, 0)", "conduction_bottom_at": "zone-boundary point k = (0.5, 0, −0.5)", "least_direct_gap_eV": 2.41, "least_direct_gap_at": "zone-boundary point k = (0.5, 0, 0)", "band_gap_with_spin_orbit_eV": null}, "structure": {"cell": {"a": 6.827, "b": 9.047, "c": 7.128, "beta": 93.69}, "sites": [["Tl", "2i", 0, 0.2427, 0], ["Hg", "1g", 0.5, 0, 0.5], ["Np", "1h", 0.5, 0.5, 0.5], ["Br", "2m", 0.3164, 0, 0.1901], ["Br", "2n", 0.2849, 0.5, 0.1558], ["Br", "4o", 0.2579, 0.2827, 0.6309]], "relaxed_in": "r²SCAN+rVV10", "starting_structure": "a calculated one from the Alexandria database"}, "ground_state": {"method": "r²SCAN+rVV10", "program": "dft", "energy_above_hull_meV_per_atom": 74, "band_gap_eV": 1.21, "band_gap_with_spin_orbit_eV": 1.36, "magnetic_order": "ferromagnetic", "kind_of_order_is_decided_in_this_method": false}, "notes_on_the_results": {"notes": ["Both edges belong to the majority spin.", "HSE06's state is the lower of two that were found with the d or f orbitals filled differently, by 11 meV per atom.", "HSE06 with spin–orbit coupling isn't set up here for magnets. The change that the coupling makes in r²SCAN+rVV10 would leave a gap of 2.47 eV, but what it does to this partly filled shell there needn't hold in HSE06.", "The remaining notes are on the crystal's structure and ground state.", "The magnetic order is undecided, since the lowest states are too close to rank with confidence.", "An earlier run with moments ended about 14 meV per atom below the ground state that is given, in a state of the electrons that the final runs didn't find again. So the crystal's energy is probably too high by about that, and the differences between its magnetic orders are in doubt."]}, "run_times": {"this_property": ["HSE06 single point with band energies, 2 runs (12 atoms, 20 k-points, bands at 7 k-points, spin-polarised): 6.7 to 6.9 min each on 16 vCPUs (Intel Xeon).", "PBEsol+U single point, 2 runs (12 atoms, 8 k-points, spin-polarised): 26 to 50 s each on 4 vCPUs (Intel Xeon).", "PBEsol+U search for the lowest filling of the orbitals (12 atoms, 8 k-points, spin-polarised, light settings): 3.0 min on 4 vCPUs (Intel Xeon).", "Together these used 3.9 vCPU-hours."]}}